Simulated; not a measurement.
{"formula": "Rb3UPu2Te6", "space_group": "C2/m", "property": "relaxed structure and formation energy", "method": {"name": "r²SCAN+rVV10", "program": "dft", "known_error": "On compounds of Pa to Cm in our tests, with or without rVV10, it missed over 50 measured formation enthalpies by 0.07 to 0.08 eV per atom and 147 volumes by 2.2% on average."}, "notes": ["A learned potential took the relaxation's first steps, and DFT finished it. No distortion of lower symmetry was looked for, except any that an order of spins or orbitals brings, so the crystal may be unstable against one.", "The hull is built from a list of measured and predicted phases of these elements, in the same method. Most of those were relaxed by a learned potential and then loosely by DFT, which in a few left the potential's cell as it was.", "In our tests the cohesive energies of Th to Cm missed by up to 1 eV per atom.", "The density takes Pu's mass number as 244.", "A label such as Rb1 counts that element's sites, in the structure's order.", "The formation energy is relative to bcc Rb, α-U, distorted δ-Pu (not its usual form, antiferromagnetic in r²SCAN+rVV10, unlike the real metal) and trigonal Te.", "Our list of phases has no other structure of this formula, so none was compared.", "A partly filled 5f shell has several states in r²SCAN, and a calculation can end in one that is up to 0.1 eV per atom above the lowest, with another gap and another ranking of the magnetic orders.", "The moments on uranium and plutonium are the spins alone, without the orbital moment, which opposes the spin and is usually as large or larger. The real moments on uranium and plutonium, and their order, may be quite different, or they may vanish. With five 5f electrons plutonium's real moment is about 1 μB at most, and with six it is zero, so a larger spin here doesn't mean a larger real moment.", "Uranium and plutonium have no stable isotopes, so this crystal is radioactive.", "r²SCAN+rVV10 can choose the wrong magnetic order, or give one to a crystal that really has none."], "caution": "Some of these results are doubtful; see the notes after them.", "values": {"formation_energy_eV_per_atom": -1.391, "energy_above_hull_meV_per_atom": 1, "cohesive_energy_eV_per_atom": 3.97, "band_gap_eV": 0.13, "gap_is_direct": true, "least_direct_gap_eV": 0.13, "density_g_per_cm3": 6.24, "volume_Å3_per_atom": 38.75, "magnetic_order": "ferromagnetic", "kind_of_order_is_decided_in_this_method": false, "net_moment_μB_per_formula_unit": 13.0, "dimensions_of_bonding": 3, "is_polar": false, "nearest_neighbours_Å": {"Pu–Te": 3.17, "U–Te": 3.17, "Rb–Te": 3.63}, "neighbours": {"Rb1": "6 Te (2 at 3.63 and 4 at 3.64 Å) [RbTe₆ octahedron, angles 79 to 101°]", "Rb2": "6 Te (2 at 3.63 and 4 at 3.64 Å) [RbTe₆ octahedron, angles 79 to 101°]", "U": "6 Te at 3.17 Å [UTe₆ octahedron, angles 86 to 94°]", "Pu": "6 Te (4 at 3.17 and 2 at 3.18 Å) [PuTe₆ octahedron, angles 86 to 94°]", "Te1": "2 Pu at 3.17 Å, 1 U at 3.17 Å and 3 Rb (1 at 3.63 and 2 at 3.64 Å)", "Te2": "2 Pu at 3.17 and 3.18 Å, 1 U at 3.17 Å and 3 Rb (1 at 3.63 and 2 at 3.64 Å)"}, "lowest_mixture_of_other_formulas": [{"formula": "Rb4UPu3Te8", "space_group": "R-3m", "share_of_atoms": 0.667, "formation_energy_eV_per_atom": -1.41, "structure_is_from": "Alexandria"}, {"formula": "Rb2UPuTe4", "space_group": "P2/m", "share_of_atoms": 0.333, "formation_energy_eV_per_atom": -1.359, "structure_is_from": "Alexandria"}], "energy_above_that_mixture_meV_per_atom": 1}, "structure": {"cell": {"a": 7.96, "b": 13.95, "c": 8.798, "beta": 107.84}, "sites": [["Rb", "2a", 0, 0, 0], ["Rb", "4g", 0, 0.3331, 0], ["U", "2d", 0, 0.5, 0.5], ["Pu", "4h", 0, 0.1667, 0.5], ["Te", "4i", 0.2339, 0, 0.7049], ["Te", "8j", 0.2347, 0.3337, 0.7048]], "relaxed_in": "r²SCAN+rVV10", "before_relaxation": {"source": "a calculated one from the Alexandria database", "space_group": "C2/m", "cell": {"a": 7.957, "b": 13.783, "c": 8.927, "beta": 107.29}, "sites": [["Rb", "2a", 0, 0, 0], ["Rb", "4g", 0, 0.3317, 0], ["U", "2d", 0, 0.5, 0.5], ["Pu", "4h", 0, 0.1665, 0.5], ["Te", "4i", 0.2396, 0, 0.7002], ["Te", "8j", 0.2303, 0.3363, 0.6999]]}}, "notes_on_the_results": {"notes": ["Through its 6 Te, U shares edges with 6 Pu. Through its 6 Te, Pu shares edges with 3 U and 3 Pu. That count leaves out Rb.", "The relaxed crystal is itself among the listed phases, one from Alexandria.", "The magnetic order is undecided, since the runs disagree on how the lowest states rank.", "The magnetic order is in doubt, since the runs that ranked the orders may have filled the orbitals differently.", "The band gap is direct, at Γ. Both edges of the gap belong to the majority spin. The conduction bands are as low at the zone-boundary point k = (0, 0, 0.5), to within 0.01 eV. Spin–orbit coupling, which is left out, splits the 5f bands of uranium and plutonium, and may change the band gap markedly. Here k is in the reciprocal axes of the conventional cell.", "Its bands and formation energy have no values with spin–orbit coupling, since the further runs for that didn't find the crystal's gap again, even without the coupling. In r²SCAN+rVV10 their gaps are none with it and 0.19 eV without it, on their own k-mesh.", "In r²SCAN+rVV10, a gap as narrow as this crystal's is often half the real one, or less."]}, "run_times": {"relaxation_and_ground_state": ["The learned potential PET-OMat, first guess at the structure, which DFT may not use (12 atoms): 11 s on 4 vCPUs (AMD EPYC).", "r²SCAN+rVV10 single point (12 atoms, 3×3×3 k-mesh, spin-polarised): 9.2 min on 4 vCPUs (AMD EPYC).", "r²SCAN+rVV10 single point, 14 runs (spin-polarised, light settings): from 1.7 min (12 atoms, 96 k-points) to 41 min (24 atoms, 40 k-points) on 16 vCPUs (AMD EPYC), summing to 2.1 h.", "r²SCAN+rVV10 single point, 3 runs (24 atoms, spin-polarised): from 19 min to 71 min (both of those: 48 k-points, light settings) on 32 vCPUs, summing to 2.5 h.", "r²SCAN+rVV10 relaxation, 2 runs (12 atoms, spin-polarised): 9.8 min (100 k-points, 6 steps) and 11 min (192 k-points, 5 steps) on 16 vCPUs (AMD EPYC).", "r²SCAN+rVV10 relaxation, 2 runs (24 atoms, spin-polarised): 1.8 h (100 k-points, 4 steps) and 3.4 h (48 k-points, 6 steps) on 32 vCPUs.", "r²SCAN+rVV10 single point, with its SCF unconverged, 2 runs (24 atoms, 48 k-points, spin-polarised, light settings): 7.8 to 8.5 min each on 16 vCPUs (AMD EPYC).", "r²SCAN+rVV10 relaxation, with its SCF unconverged, 2 runs (24 atoms, spin-polarised): 7.5 min (48 k-points) and 15 min (100 k-points) on 16 vCPUs (AMD EPYC).", "r²SCAN+rVV10 single point with band energies, 3 runs (12 atoms, spin-polarised): from 7.2 min (30 k-points, bands at 15 k-points) to 32 min (192 k-points, bands at 98 k-points) on 16 vCPUs (Intel Xeon), summing to 63 min.", "r²SCAN+rVV10 single point with band energies, with its SCF unconverged (12 atoms, 30 k-points, bands at 15 k-points, spin-polarised): 3.2 min on 16 vCPUs (Intel Xeon).", "r²SCAN+rVV10+SOC single point with band energies (12 atoms, 30 k-points, bands at 15 k-points): 19 min on 16 vCPUs (Intel Xeon).", "Together these used 318 vCPU-hours."]}}